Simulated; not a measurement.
{"step": "Ti(CH3)Cl* → TiCl* + CH3*", "face": "γ-TiAl(110)", "about": "Part of a network of reactions for the thermal atomic layer deposition of TiAl on itself. The slab was cut from the crystal at rev-vdW-DF2's lattice (a = 2.808, c = 4.064 Å), and is 8.4 Å thick, with its lowest 57% of atoms held and Al outermost. Its indices are those of the usual four-atom cell, whose a is √2 times that one. In rev-vdW-DF2 it had the lowest surface energy, by only 1 to 3%, of 8 endings of 5 low-index faces that aren't polar, each in its smallest cell, at chemical potentials midway between those of the film's equilibria with its two neighbouring solids. In rev-vdW-DF2's tests of this slab with Cl, CO and an adatom, a finer k-mesh than the energies' moved an energy of adsorption by up to 0.02 eV (1.3%), a wider cell (where the site was the same) by 0.02 eV (1.4%), and more held layers by 0.09 eV (6.0%), where the percentages are of those energies' mean size. The film is taken to be this form of the crystal, though it may grow in another, or be amorphous. The clean slab has no moment in rev-vdW-DF2, but r²SCAN+rVV10 has a magnetic state that is 5 meV an atom lower, which isn't used.", "method": "Plane-wave PAW DFT in our DFT code. rev-vdW-DF2 made the structures and vibrations, from starts that learned potentials proposed, and r²SCAN+rVV10, optB88-vdW and RPBE are single points on those structures. optB88-vdW is close kin to rev-vdW-DF2, so their agreement shows little, and RPBE has no dispersion, so it binds large fragments too weakly. A star marks what is adsorbed. Each fragment is alone in its cell on a clean face, where a film that grows is crowded and rough. Energies are electronic, with no zero-point energy unless they say so. The slab is Al48Ti36, with its lowest 48 atoms held, in a cell of 1.37 nm² by 25 Å, with a dipole correction. Its k-mesh is 2×2 shifted for structures and 3×3 for energies, which are extrapolated from a Gaussian smearing of 0.2 eV. Each energy had a search for lower electronic states. rev-vdW-DF2's also tested for a magnet, and the other methods have spin only where it found one. Wavenumbers are with the slab held still, so by the reduced mass the stretch of a bond to one of its atoms is too low, by up to about half where that atom is much the lighter. Reactants and products are each at their lowest found, and apart, from runs that aren't among those timed here. Atoms count as bonded within 1.22 times the sum of their covalent radii plus 0.1 Å, and hollows of different stacking aren't told apart.", "search": "The learned potential PET-MAD began 18 scans and 40 guesses with the bonds half made, and refined the lowest, which it also tried at 24 other places. Another learned potential climbed from 32 copies of the lowest tops. DFT tried 3 of the lowest paths, and a lower one may exist. Moves between sites and conformers are taken to be faster than the step. One calculator jumped between all these structures, which is the likely cause of any warning on its trajectory's energy.", "known_errors": ["Against 15 barriers of small molecules on Ru, Rh, Ir and NiAl, derived from measurements (three are those of functionals that match molecular beams, one of them RPBE), the mean absolute error was 0.41 eV (46% of the mean size) in rev-vdW-DF2, 0.50 (55%) in r²SCAN+rVV10, 0.35 (39%) in optB88-vdW and 0.16 (18%) in RPBE. On average rev-vdW-DF2 put the 7 from the gas 0.56 eV (77%) too low, the 5 splittings on the surface 0.29 eV (31%) too low and the 3 recombinations 0.28 eV (22%) too high. In rev-vdW-DF2, 29 differences between them of over 0.2 eV (0.87 on average) were 58% off, and 86% had the right sign. So rev-vdW-DF2 missed our pass mark (0.2 eV and 25%, with differences under 50% off and 85% right in sign). RPBE met it. Trends between faces are barely tested. No measured case had a halogen, a precursor or a large ligand, or was on Mo or a silicide.", "In all 26 whole reactions that were checked against tabulated enthalpies (of metal halides, carbonyls and RuO₄), all four methods put the way from the gaseous precursor to the film too far uphill, by a mean 1.6 to 1.9 eV a molecule (47% to 57% of the mean size). Their spread doesn't show this error, and how it's shared among the steps is unknown.", "A random 162 steps were searched again on PET-MAD alone, about three times as hard and from another seed. In rev-vdW-DF2 its top was over 0.1 eV lower (about 14% of a typical barrier) in 24, and that much higher in 11. Only 10 of the lower ones were converged saddles that lead to the products, and those were at most 0.5 eV lower.", "As a test of the program alone, VASP made r²SCAN+rVV10 single points on the same structures for 1099 steps of smaller fragments without spin. Its barriers differed from our DFT code's by a mean 0.004 eV (0.6% of their mean size), and by at most 0.03."], "outcome": "The top is a saddle that was converged on DFT's forces, with a negative curvature along its mode. DFT relaxations from its two sides gave the structures before and after it. Those could stop at 0.05 eV/Å, so either may be a shelf and no true minimum.", "top_above_the_reactants_eV": {"rev-vdW-DF2": 1.08, "r²SCAN+rVV10": 1.2, "optB88-vdW": 1.05, "RPBE": 0.95, "range": "0.25 eV, 23% of their mean size (0.15 eV without RPBE)"}, "reaction_energy_eV": {"rev-vdW-DF2": 0.74, "r²SCAN+rVV10": 0.9, "optB88-vdW": 0.68, "RPBE": 0.48, "range": "0.42 eV, 60% of their mean size (0.22 eV without RPBE)", "signs": "agree"}, "rates": {"about": "By transition-state theory, at kT/h over the highest in free energy of the top and the two sides, with no tunnelling, diffusion or count of equivalent paths. Where two fragments meet, a constant is per site, and is to be multiplied by both coverages. The adsorbate's atoms vibrate harmonically on a rigid slab, with imaginary modes and those under 50 cm⁻¹ raised to that, which understates the entropy of what is loosely bound.", "°C": [200, 300, 400], "forward": {"rev-vdW-DF2_zero_point_change_to_the_top_eV": -0.02, "rev-vdW-DF2_prefactor_over_the_top_at_300_°C_per_s": "3.4e+13", "log10_rate_constant_per_s": {"rev-vdW-DF2": [2.2, 4.3, 5.7], "r²SCAN+rVV10": [0.9, 3.1, 4.7], "optB88-vdW": [2.5, 4.5, 5.9], "RPBE": [3.6, 5.3, 6.6], "range": [2.7, 2.2, 1.9], "range_without_RPBE": [1.6, 1.4, 1.2]}}, "backward": {"rev-vdW-DF2_zero_point_change_to_the_top_eV": -0.02, "rev-vdW-DF2_prefactor_over_the_top_at_300_°C_per_s": "1.0e+12", "log10_rate_constant_per_s": {"rev-vdW-DF2": [8.7, 9.3, 9.7], "r²SCAN+rVV10": [9.0, 9.5, 9.9], "optB88-vdW": [8.3, 8.9, 9.4], "RPBE": [7.2, 8.1, 8.7], "range": [1.8, 1.4, 1.2], "range_without_RPBE": [0.7, 0.6, 0.5]}}}, "in_rev-vdW-DF2": {"apart": {"Ti(CH3)Cl*": "Ti to 4 Al and 1 Ti; C to 1 Al; Cl to 1 Al", "TiCl*": "Ti to 4 Al and 1 Ti", "CH3*": "C to 1 Al"}, "along_the_path": {"before": {"eV_against_the_top_on_the_structures_mesh": -1.07, "parting_Ti1–C2_Å": 2.15, "bonded": "Ti to 4 Al and 1 Ti; C to 1 Al; Cl to 1 Al"}, "top": {"eV_against_the_top_on_the_structures_mesh": 0.0, "parting_Ti1–C2_Å": 3.54, "bonded": "Ti to 4 Al and 1 Ti; C to 2 Al"}, "after": {"eV_against_the_top_on_the_structures_mesh": -0.03, "parting_Ti1–C2_Å": 3.82, "bonded": "Ti to 4 Al and 1 Ti; C to 2 Al"}}, "at_the_top": {"bonds_to_the_slab_Å": {"Ti1–Ti(s)": [2.61], "Ti1–Al(s)": [2.71, 2.76, 2.81, 2.88], "C2–Al(s)": [2.1, 2.55]}, "own_bonds_Å": {"C2–H3": 1.1, "C2–H4": 1.1, "C2–H5": 1.12, "Ti1–Cl6": 2.24}, "bader_charge_e": -0.46, "bader_charges_e": {"Ti1": 0.94, "C2": -0.75, "H3": 0.03, "H4": 0.03, "H5": -0.07, "Cl6": -0.64}, "work_function_eV": {"clean": 4.29, "with_it": 4.68}, "d_band_centre_of_the_bonded_atoms_when_clean_eV": 1.13, "moment_of_the_cell_μB": 0.85, "largest_move_of_a_slab_atom_Å": 0.13, "wavenumbers_cm-1": "51i 26 58 79 115 128 133 181 382 411 548 600 1196 1348 1379 2797 2931 3010", "structure_Å": "Ti1 0.00 0.00 1.18; C2 -2.20 -2.69 1.89; H3 -3.03 -2.20 2.42; H4 -1.26 -2.53 2.45; H5 -2.43 -3.77 2.02; Cl6 -0.06 0.07 3.43; Ti(s) -0.09 -0.19 -1.42; Al(s) 2.11 1.25 0.02; Al(s) -2.20 1.22 0.03; Al(s) -2.16 -1.58 0.11; Al(s) 2.06 -1.53 0.03; Al(s) -2.09 -4.35 -0.04"}}, "doubts": ["Some of these results are doubtful; see the notes after them."], "notes_on_the_results": {"doubts": ["Ti(CH3)Cl* has a moment, but r²SCAN+rVV10 would make the whole slab a magnet. So that method ran without spin, and its energy includes rev-vdW-DF2's change with spin, of -0.01 eV.", "Ti(CH3)Cl* has a moment in RPBE that differs from rev-vdW-DF2's by over 2 μB, so that energy may include the slab's own magnetism.", "TiCl* has a moment, but r²SCAN+rVV10 would make the whole slab a magnet. So that method ran without spin, and its energy includes rev-vdW-DF2's change with spin, of -0.03 eV.", "The top has a moment, but r²SCAN+rVV10 would make the whole slab a magnet. So that method ran without spin, and its energy includes rev-vdW-DF2's change with spin, of -0.03 eV."]}, "run_times": ["a search for a fragment's poses with the learned potential PET-MAD (90 atoms): 605 s on 16 vCPUs (AMD EPYC).", "a search for a step's saddles with the learned potential PET-MAD (90 atoms): 1,643 s on 16 vCPUs (AMD EPYC).", "rev-vdW-DF2 search for a saddle and its ends in our DFT code, with the learned potential PET-MAD choosing the steps (90 atoms): 1,261 s on 16 vCPUs (AMD EPYC).", "rev-vdW-DF2 relaxation of a slab in our DFT code (84 atoms): 24 s on 16 vCPUs (AMD EPYC).", "rev-vdW-DF2 single point on a slab in our DFT code, with a search for lower electronic states, 4 runs (84 to 90 atoms): 22 to 349 s each on 16 vCPUs (AMD EPYC).", "r²SCAN+rVV10 single point on a slab in our DFT code, with a search for lower electronic states, 2 runs (84 to 90 atoms): 85 to 128 s each on 16 vCPUs (AMD EPYC).", "optB88-vdW single point on a slab in our DFT code, with a search for lower electronic states, 2 runs (84 to 90 atoms): 35 to 330 s each on 16 vCPUs (AMD EPYC).", "RPBE single point on a slab in our DFT code, with a search for lower electronic states, 2 runs (84 to 90 atoms): 26 to 766 s each on 16 vCPUs (AMD EPYC, Intel Xeon).", "searches for saddles and their ends with a learned potential, and not DFT (90 atoms): 11 s on one shared H100.", "rev-vdW-DF2 force constants of an adsorbate by finite differences in our DFT code (90 atoms): 831 s on 16 vCPUs (AMD EPYC)."]}